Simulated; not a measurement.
{"formula": "NaBrO3", "space_group": "P2_13", "property": "relaxed structure and ground state", "method": {"name": "revPBE", "program": "dft", "in_general": "The crystal is relaxed with density functional theory in a plane-wave PAW code, using revPBE, a GGA functional, with spin. DFT starts from a learned potential's guess (PET-MAD or PET-OMat) where that lies near the starting structure, and from the starting structure too where the guess goes far. A few collinear magnetic orders are tried wherever a moment survives, and the relaxation keeps the starting symmetry unless such an order lowers it. All this is at 0 K, for perfectly ordered crystals, without zero-point energy, spin–orbit coupling, a Hubbard U or long-range dispersion forces."}, "structure": {"cell": {"a": 7.031}, "sites": [["Na", "4a", 0.0755, 0.0755, 0.0755], ["Br", "4a", 0.4114, 0.4114, 0.4114], ["O", "12b", 0.0058, 0.2059, 0.4014]], "relaxed_in": "revPBE", "starting_structure": "a measured one from the Crystallography Open Database", "before_relaxation": {"space_group": "P2_13", "cell": {"a": 6.707}, "sites": [["Na", "4a", 0.0775, 0.0775, 0.0775], ["Br", "4a", 0.4067, 0.4067, 0.4067], ["O", "12b", 0.0085, 0.2118, 0.4036]]}}, "values": {"volume_Å3_per_atom": 17.38, "density_g_per_cm3": 2.88, "formation_energy_eV_per_atom": -0.466, "band_gap_eV": 4.68, "least_direct_gap_eV": 4.68, "magnetic_order": "none"}, "measured": ["Measured at an unlisted temperature: a = 6.707 Å (Abrahams and Bernstein, Acta Crystallographica B 33, 3601, 1977; COD 2106225). The relaxed volume is 15.2% larger. In the measured cell, the relaxed fractional coordinates put every atom within 0.06 Å of its measured place."], "notes_on_the_results": {"notes": ["Relaxed NaBrO₃: space group P2_13, 20 atoms in the primitive cell, 17.38 Å³ per atom, 2.88 g/cm³", "Neighbours: Na has 6 O (3 at 2.52 and 3 at 2.67 Å) [NaO₆ octahedron, angles 82 to 105°]. Br has 3 O at 1.69 Å [BrO₃ trigonal pyramid]. O has 1 Br at 1.69 Å and 2 Na at 2.52 and 2.67 Å.", "Formation energy: −0.466 eV per atom, from bcc Na (space group Im-3m), solid Br₂ (space group Cmce) and O₂ molecules.", "Magnetism: no moments survive from a start with parallel spins.", "Band gap (revPBE): 4.68 eV, direct, at a point near k = (0.4, 0, 0). Here k is in the reciprocal axes of the conventional cell."]}, "run_times": {"this_calculation": ["revPBE single point, 2 runs (20 atoms): 6 s (32 k-points, spin-polarised) and 7 s (108 k-points) on 4 vCPUs (AMD EPYC).", "revPBE relaxation (20 atoms, 32 k-points, 10 steps): 39 s on 4 vCPUs (AMD EPYC).", "revPBE single point with band energies, 2 runs (20 atoms, 32 k-points): 13 s (bands at 13 k-points) and 19 s (bands at 33 k-points) on 4 vCPUs (AMD EPYC).", "Together these used 5.6 vCPU-minutes."]}}